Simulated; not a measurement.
{"material": "amorphous Si₆₉Y₃₁ oxide", "family": "silicate glasses and oxynitrides", "design": {"base": "Si", "second": "Y", "second_percent": 31, "third": null, "third_percent": 0, "fourth": null, "fourth_percent": 0, "nitrogen": 0}, "nominal_atomic_percent": {"O": 64.85, "Si": 24.25, "Y": 10.9}, "method": "One cell of this glass, which learned potentials quenched from the melt and DFT then relaxed. One cell's values scatter about the glass's. Springs kept the hot anions from pairing. So fast a quench leaves more disorder than a real glass has, and the composition may really crystallise or unmix. VASP then calculated the cells in r²SCAN+rVV10 at one k-point, without spin. A cell counts as relaxed if no force is over 0.15 eV/Å. A learned potential proposes how the ions follow a strain or a field, and directions in which it slides are pinned. That can leave one cell's modulus a fifth too high. The moduli are Voigt's averages, an upper bound. Neighbours are counted within 1.32 times the cation's usual distance to its three nearest anions, and their means are over the cations. The mean bond length averages each kind of bond's median. The formation energy is from the elements' crystals and molecules, whose runs had their own cutoff and k-meshes, with no correction. The electrons' responses are plain r²SCAN's. The spectrum is of independent electrons on a finer mesh, with the empty bands raised by HSE06's shift. Tauc's line is fitted where α is 30,000 to 200,000 per cm, and no gap is given where it ends well below the cells' lowest transitions. The index is at 633 nm, from ε∞ in a finite field, with that spectrum's dispersion.", "check_against_measurements": {"summary": "Against measurements on dense films and bulk glasses of oxides and oxynitrides, this method's mean error, and its root-mean-square error in a change, were: density 1% low and 5% (45 cases); Young's modulus 18% low and 21% (29 cases); index 1% high and 3% (34 cases); dielectric constant κ 3% low and 37% (76 cases); Tauc gap 13% low and 23% (31 cases, and 1 with no value). Over amorphous materials of all sorts, they were 1% high and 2% for 50 bond lengths, and 1% high and 13% for 53 coordination numbers. No formation energy or thermal conductivity was compared.", "properties": {"density": {"bar": "met", "least_change_taken_as_resolved": "12%"}, "Young's modulus": {"bar": "missed, with an error in a change of 21% (23% among films), against a bar of 11% and 64% for predicting no change", "least_change_taken_as_resolved": "26%"}, "refractive index": {"bar": "missed, with an error in a change of 4.1% among films, against a bar of 3.5% and 19% for predicting no change", "least_change_taken_as_resolved": "7%"}, "dielectric constant κ": {"bar": "missed, with an error in a change of 37% (45% among films), against a bar of 15% and 90% for predicting no change", "least_change_taken_as_resolved": "57%"}, "Tauc gap": {"bar": "missed, with an error in a change of 23%, against a bar of 9% and 39% for predicting no change", "least_change_taken_as_resolved": "26%"}, "mean bond length": {"bar": "missed, with an error in a change of 2.7% among films, against a bar of 2% and 22% for predicting no change", "least_change_taken_as_resolved": "4%"}, "mean coordination number": {"bar": "missed, with an error in a change of 13% (15% among films), against a bar of 10% and 69% for predicting no change", "least_change_taken_as_resolved": "17%"}}}, "atoms_in_the_cell": {"O": 63, "Si": 24, "Y": 10}, "density_g_per_cm3": 3.163, "youngs_modulus_gpa": 71.193, "mean_coordination": 4.618, "mean_bond_length_angstrom": 1.885, "formation_energy_ev_per_atom": -3.198, "static_dielectric_constant": 7.759, "refractive_index": 1.629, "tauc_gap_ev": 6.725, "bulk_modulus_gpa": 57.928, "shear_modulus_gpa": 27.484, "electronic_dielectric_constant": 2.613, "hse06_gap_between_levels_at_gamma_ev": 5.707, "failures": [], "structure_from_the_learned_potential": {"cubic_cell_side_angstrom": 11.052, "positions_angstrom": {"O": [[5.579, 10.14, 3.839], [3.177, 9.173, 5.346], [4.768, 1.862, 10.489], [1.746, 7.832, 0.68], [8.501, 3.28, 7.066], [10.092, 0.821, 3.834], [3.229, 1.271, 1.45], [6.521, 5.947, 3.382], [2.572, 4.04, 0.721], [2.131, 7.58, 3.576], [4.939, 3.204, 1.638], [10.384, 7.109, 4.983], [7.014, 5.947, 7.626], [5.293, 0.289, 8.525], [10.462, 3.987, 5.374], [8.092, 3.923, 2.577], [7.722, 7.701, 4.868], [6.264, 8.52, 9.774], [9.643, 5.686, 7.435], [4.499, 7.057, 4.753], [6.475, 9.383, 6.549], [8.649, 8.191, 7.269], [3.425, 9.659, 1.816], [4.194, 5.054, 7.338], [3.613, 1.293, 4.54], [9.92, 9.332, 3.049], [8.299, 5.3, 5.301], [0.606, 3.223, 10.139], [8.502, 6.789, 9.559], [2.479, 4.972, 9.285], [7.364, 6.061, 0.896], [8.752, 10.081, 5.299], [2.663, 3.364, 5.889], [0.991, 10.753, 5.121], [3.559, 9.253, 9.896], [10.869, 0.001, 8.88], [6.843, 1.141, 6.496], [6.565, 2.67, 8.701], [3.022, 3.717, 3.315], [5.781, 0.583, 1.533], [7.873, 0.031, 2.937], [0.606, 5.679, 10.917], [8.479, 0.965, 8.487], [2.23, 6.732, 6.111], [2.844, 10.949, 7.136], [10.294, 7.745, 0.633], [4.332, 7.784, 0.438], [5.316, 3.572, 5.7], [1.88, 10.331, 0.148], [1.198, 11.026, 2.555], [8.642, 10.105, 10.119], [10.676, 3.183, 1.481], [0.67, 7.866, 9.284], [6.677, 9.048, 1.728], [9.825, 1.361, 10.856], [4.055, 2.503, 7.936], [5.107, 4.789, 9.893], [1.142, 2.18, 4.065], [4.107, 5.732, 2.052], [9.064, 6.327, 2.934], [9.02, 3.779, 10.416], [1.051, 9.118, 7.005], [4.199, 7.022, 8.87]], "Si": [[8.924, 6.639, 4.532], [9.124, 10.504, 3.757], [7.663, 5.431, 2.365], [3.671, 4.237, 1.92], [5.131, 1.831, 8.937], [4.055, 3.552, 6.688], [10.256, 2.944, 11.0], [2.982, 8.877, 0.418], [4.74, 8.082, 9.931], [9.314, 4.457, 6.33], [7.601, 2.031, 7.564], [2.721, 2.617, 4.438], [0.5, 7.282, 10.77], [2.027, 10.033, 6.111], [9.543, 0.347, 9.649], [4.747, 1.723, 1.043], [1.602, 4.433, 10.559], [4.016, 5.402, 8.932], [6.409, 10.47, 2.512], [7.869, 8.899, 5.943], [2.43, 10.961, 1.547], [0.681, 0.652, 3.908], [2.967, 7.544, 4.952], [8.374, 6.705, 7.976]], "Y": [[5.938, 5.619, 5.606], [4.969, 0.056, 5.731], [7.013, 10.173, 8.53], [0.471, 7.086, 7.085], [9.901, 3.125, 3.375], [8.155, 8.212, 0.232], [1.648, 10.124, 8.914], [7.254, 4.834, 10.005], [0.157, 7.684, 2.772], [5.059, 7.489, 2.615]]}}, "structure_relaxed_by_dft": {"cubic_cell_side_angstrom": 11.052, "positions_angstrom": {"O": [[5.576, 10.216, 3.84], [3.163, 9.184, 5.33], [4.676, 1.856, 10.461], [1.758, 7.805, 0.674], [8.495, 3.322, 7.152], [10.101, 0.801, 3.819], [3.226, 1.246, 1.479], [6.538, 5.958, 3.385], [2.581, 4.036, 0.718], [2.125, 7.585, 3.563], [4.943, 3.181, 1.623], [10.382, 7.111, 4.977], [7.009, 5.992, 7.601], [5.339, 0.276, 8.528], [10.432, 3.933, 5.386], [8.046, 3.898, 2.542], [7.723, 7.701, 4.858], [6.27, 8.498, 9.775], [9.639, 5.718, 7.42], [4.506, 7.077, 4.732], [6.468, 9.411, 6.524], [8.631, 8.227, 7.263], [3.446, 9.628, 1.835], [4.21, 5.043, 7.335], [3.58, 1.304, 4.556], [9.853, 9.318, 2.989], [8.302, 5.292, 5.301], [0.606, 3.192, 10.161], [8.512, 6.813, 9.556], [2.488, 4.933, 9.273], [7.366, 6.071, 0.887], [8.747, 10.09, 5.267], [2.656, 3.392, 5.878], [0.991, 10.798, 5.168], [3.57, 9.256, 9.903], [10.868, 11.036, 8.952], [6.877, 1.182, 6.49], [6.564, 2.665, 8.739], [3.031, 3.73, 3.303], [5.786, 0.572, 1.465], [7.864, 0.079, 2.916], [0.61, 5.655, 10.897], [8.482, 0.957, 8.519], [2.244, 6.739, 6.107], [2.864, 10.931, 7.168], [10.305, 7.725, 0.633], [4.335, 7.763, 0.428], [5.321, 3.583, 5.662], [1.886, 10.302, 0.179], [1.215, 10.975, 2.601], [8.625, 10.102, 10.159], [10.667, 3.215, 1.512], [0.683, 7.856, 9.283], [6.671, 9.058, 1.744], [9.788, 1.372, 10.908], [4.087, 2.476, 7.882], [5.118, 4.809, 9.895], [1.133, 2.194, 4.042], [4.164, 5.716, 2.028], [9.069, 6.294, 2.929], [9.033, 3.8, 10.419], [1.049, 9.116, 7.003], [4.164, 7.023, 8.862]], "Si": [[8.923, 6.629, 4.524], [9.108, 10.513, 3.722], [7.659, 5.425, 2.353], [3.691, 4.23, 1.905], [5.131, 1.818, 8.93], [4.063, 3.555, 6.66], [10.251, 2.952, 11.027], [2.99, 8.86, 0.424], [4.74, 8.071, 9.923], [9.306, 4.454, 6.349], [7.615, 2.036, 7.603], [2.703, 2.638, 4.427], [0.51, 7.259, 10.767], [2.036, 10.043, 6.124], [9.53, 0.347, 9.701], [4.726, 1.707, 1.017], [1.608, 4.409, 10.553], [4.016, 5.396, 8.924], [6.402, 10.497, 2.497], [7.859, 8.915, 5.919], [2.441, 10.927, 1.583], [0.69, 0.657, 3.924], [2.968, 7.558, 4.939], [8.372, 6.735, 7.974]], "Y": [[5.942, 5.631, 5.584], [4.981, 0.104, 5.741], [7.043, 10.133, 8.533], [0.488, 7.085, 7.089], [9.829, 3.097, 3.38], [8.172, 8.21, 0.266], [1.642, 10.104, 8.928], [7.268, 4.845, 10.013], [0.16, 7.708, 2.76], [5.077, 7.49, 2.601]]}}, "run_times": ["melt and quench on the learned potential PET-MAD-S 1.6 (with VASP's single points, to correct its pressure), 6 runs (97 to 102 atoms): 4,780 to 7,473 s each on 4 vCPUs (AMD EPYC, Intel Xeon).", "r²SCAN+rVV10 relaxation in VASP, 6 runs (97 to 102 atoms): 351 to 2,126 s each on 16 vCPUs (AMD EPYC, Intel Xeon).", "r²SCAN response to a field in VASP, 4 runs (97 to 102 atoms): 1,488 to 2,009 s each on 16 vCPUs (AMD EPYC).", "r²SCAN+rVV10 force constants in VASP, 4 runs (97 to 102 atoms): 476 to 731 s each on 16 vCPUs (AMD EPYC).", "r²SCAN+rVV10 elastic constants in VASP, 6 runs (97 to 102 atoms): 883 to 1,351 s each on 16 vCPUs (AMD EPYC).", "HSE06 levels in VASP, 4 runs (97 to 102 atoms): 215 to 435 s each on 16 vCPUs (AMD EPYC).", "r²SCAN optical spectrum in VASP, 4 runs (97 to 102 atoms): 464 to 1,280 s each on 16 vCPUs (AMD EPYC).", "r²SCAN response to a field in VASP (again, by damped steps, as the Born charges had missed their sum rule), 2 runs (102 atoms): 2,403 to 3,397 s each on 16 vCPUs (AMD EPYC)."]}